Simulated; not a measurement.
{"material": "β-Al₀.₂₅Ga₁.₇₅O₃/β-Al₀.₇₅In₀.₅Ga₀.₇₅O₃ on β-Al₀.₂₅Ga₁.₇₅O₃(001)", "family": "junctions of β-Ga₂O₃'s alloys", "design": {"substrate": "beta-Al0.25Ga1.75O3", "face": "001", "first": "beta-Al0.25Ga1.75O3", "second": "beta-Al0.75In0.5Ga0.75O3"}, "junction": "β-Al₀.₂₅Ga₁.₇₅O₃/β-Al₀.₇₅In₀.₅Ga₀.₇₅O₃ on β-Al₀.₂₅Ga₁.₇₅O₃(001)", "structure": "β-gallia", "substrate": "β-Al₀.₂₅Ga₁.₇₅O₃", "face": "(001)", "method": {"program": "dft", "version": "0.2.0 for most permittivities and relaxations of superlattices", "settings": "PAW at 520 eV. Each layer is relaxed in r²SCAN as a strained bulk crystal. Its band edges are those of a dielectric-dependent hybrid, which is PBE0 with its share of exact exchange set once to the inverse of the layer's electronic permittivity in r²SCAN. r²SCAN adds the shifts from a finer k-mesh and from spin–orbit coupling. The potentials at the atoms of an r²SCAN superlattice line up the two layers, whose middles are held while the interfaces relax, and the barriers are the mean of its two interfaces'."}, "check_against_measurements": {"summary": "The barrier for electrons was compared with 10 measured junctions of β-(Al,Ga)₂O₃ on β-Ga₂O₃ (Bhuiyan et al., 2020, 2021 and 2023; Wakabayashi et al., 2018), each a valence offset from photoemission plus measured gaps, with up to 52% Al, which was rounded to eighths. Its mean error was 0.07 eV in a value and 0.12 eV in a change between two junctions, but nine of the ten come from one laboratory and are uncertain by 0.15 to 0.2 eV, and four are on (100), which isn't offered here since its calculated value depends by up to 0.2 eV on where the alloy's cell is cut. The barrier for holes, on which the type of alignment rests, failed its check, and the face's effect, alloys with In or more Al, other substrates and the gaps are unchecked.", "properties": {"barrier for electrons": {"bar": "met", "least_change_taken_as_resolved": "0.2 eV"}}, "failed": {"barrier for holes": "an error in a change of 0.133 eV, against a bar of 0.06 and 0.125 for predicting no change"}}, "warnings": "An alloy is one small ordered cell, the interfaces are undoped, and the atoms don't vibrate. Whether a layer could be grown, or would relax its strain, separate or take another structure, is untested.", "definitions": "The barrier for electrons is the second layer's conduction edge less the first's, and that for holes is the first's valence edge less the second's. Of the four methods, the last is the result, and the only one that the check against measurements speaks of. The substrate only sets the lattice in the plane. Strain is positive under tension, against a lattice that in an alloy is interpolated linearly between calculated ones.", "barriers_from_the_first_layer_into_the_second_eV": {"r²SCAN": {"electrons": -0.125, "holes": -0.204}, "HSE06": {"electrons": -0.19, "holes": -0.209}, "dielectric-dependent hybrid": {"electrons": -0.163, "holes": -0.142}, "that hybrid with spin–orbit coupling": {"electrons": -0.162, "holes": -0.141}}, "calculated_alignment": "straddling (type I)", "layers": [{"material": "β-Al₀.₂₅Ga₁.₇₅O₃", "is_an_ordered_model_of_an_alloy": true, "strains_along_the_cell_vectors_in_the_plane_percent": [0.0, 0.0], "principal_strains_in_the_plane_percent": [0.0, 0.0], "strain_along_the_growth_percent": -0.02, "mean_bonds_A": {"Al–O": 1.944, "Ga–O": 1.994, "Ga–O in tetrahedra": 1.844}, "electronic_permittivity_r2scan": 3.66, "share_of_exact_exchange": 0.273, "orbitals_of_the_edges_r2scan": {"valence": {"O 2p": 0.985, "Ga 4p": 0.006, "Ga 3d": 0.006}, "conduction": {"O 2s": 0.314, "O 2p": 0.026, "Al 3s": 0.04, "Ga 4s": 0.607, "Ga 4p": 0.013}}, "gap_eV": {"r²SCAN": 3.199, "HSE06": 4.338, "dielectric-dependent hybrid": 5.296, "that hybrid with spin–orbit coupling": 5.297}, "structure_before_relaxing_A": {"symbols": ["O", "O", "O", "O", "O", "O", "O", "O", "O", "O", "O", "O", "Al", "Ga", "Ga", "Ga", "Ga", "Ga", "Ga", "Ga"], "cell": [[12.198, 0.0, 0.0], [0.0, 3.023, 0.0], [-1.383838, 0.0, 5.617047]], "positions": [[1.860448, 0.0, 0.617875], [7.959448, 1.5115, 0.617875], [5.694562, 0.0, 1.443581], [11.793562, 1.5115, 1.443581], [9.483009, 0.0, 2.45465], [3.384009, 1.5115, 2.45465], [1.331153, 0.0, 3.162398], [7.430153, 1.5115, 3.162398], [5.1196, 0.0, 4.173466], [-0.9794, 1.5115, 4.173466], [8.953714, 0.0, 4.999172], [2.854714, 1.5115, 4.999172], [7.616155, 0.0, 1.763753], [1.517155, 1.5115, 1.763753], [3.198007, 0.0, 3.853294], [9.297007, 1.5115, 3.853294], [10.816493, 0.0, 1.151495], [4.717493, 1.5115, 1.151495], [-0.002331, 0.0, 4.465552], [6.096669, 1.5115, 4.465552]]}, "structure_after_relaxing_A": {"symbols": ["O", "O", "O", "O", "O", "O", "O", "O", "O", "O", "O", "O", "Al", "Ga", "Ga", "Ga", "Ga", "Ga", "Ga", "Ga"], "cell": [[12.198, 0.0, 0.0], [0.0, 3.023, 0.0], [-1.392654, 0.0, 5.615972]], "positions": [[1.8468, -0.0, 0.60522], [7.918745, 1.5115, 0.66678], [5.764301, 0.0, 1.457642], [11.782381, 1.5115, 1.432715], [9.418602, -0.0, 2.414952], [3.397301, 1.5115, 2.453494], [1.335237, 0.0, 3.164698], [7.413583, 1.5115, 3.123184], [5.131485, 0.0, 4.188862], [-1.013173, 1.5115, 4.158635], [8.913346, -0.0, 4.986986], [2.871451, 1.5115, 5.023259], [7.596848, -0.0, 1.773062], [1.50402, 1.5115, 1.763857], [3.229262, 0.0, 3.862202], [9.281853, 1.5115, 3.82525], [10.782343, -0.0, 1.141464], [4.758623, 1.5115, 1.17413], [-0.010473, -0.0, 4.452689], [6.130927, 1.5115, 4.490641]]}}, {"material": "β-Al₀.₇₅In₀.₅Ga₀.₇₅O₃", "is_an_ordered_model_of_an_alloy": true, "strains_along_the_cell_vectors_in_the_plane_percent": [-2.02, -1.98], "principal_strains_in_the_plane_percent": [-2.02, -1.98], "strain_along_the_growth_percent": 1.8, "mean_bonds_A": {"In–O": 2.126, "Al–O": 1.958, "Al–O in tetrahedra": 1.795, "Ga–O in tetrahedra": 1.832}, "electronic_permittivity_r2scan": 3.53, "share_of_exact_exchange": 0.283, "orbitals_of_the_edges_r2scan": {"valence": {"O 2s": 0.005, "O 2p": 0.97, "Al 3p": 0.011}, "conduction": {"O 2s": 0.274, "O 2p": 0.112, "In 5s": 0.237, "In 5p": 0.018, "Al 3s": 0.088, "Ga 4s": 0.259, "Ga 4p": 0.006}}, "gap_eV": {"r²SCAN": 2.87, "HSE06": 3.939, "dielectric-dependent hybrid": 4.992, "that hybrid with spin–orbit coupling": 4.993}, "structure_before_relaxing_A": {"symbols": ["O", "O", "O", "O", "O", "O", "O", "O", "O", "O", "O", "O", "In", "Al", "In", "Al", "Al", "Ga", "Ga", "Ga"], "cell": [[12.198, 0.0, 0.0], [0.0, 3.023, 0.0], [-1.323084, 0.0, 5.764402]], "positions": [[1.867131, 0.0, 0.634084], [7.966131, 1.5115, 0.634084], [5.710176, 0.0, 1.481451], [11.809176, 1.5115, 1.481451], [9.509558, 0.0, 2.519044], [3.410558, 1.5115, 2.519044], [1.365358, 0.0, 3.245358], [7.464358, 1.5115, 3.245358], [5.164741, 0.0, 4.282951], [-0.934259, 1.5115, 4.282951], [9.007786, 0.0, 5.130318], [2.908786, 1.5115, 5.130318], [7.635232, 0.0, 1.810022], [1.536232, 1.5115, 1.810022], [3.239685, 0.0, 3.95438], [9.338685, 1.5115, 3.95438], [10.828948, 0.0, 1.181702], [4.729948, 1.5115, 1.181702], [0.045969, 0.0, 4.5827], [6.144969, 1.5115, 4.5827]]}, "structure_after_relaxing_A": {"symbols": ["O", "O", "O", "O", "O", "O", "O", "O", "O", "O", "O", "O", "In", "Al", "In", "Al", "Al", "Ga", "Ga", "Ga"], "cell": [[12.198, 0.0, 0.0], [0.0, 3.023, 0.0], [-1.30212, 0.0, 5.797513]], "positions": [[1.706059, -0.0, 0.640843], [8.143952, 1.5115, 0.59068], [5.599065, -0.0, 1.448636], [11.747189, 1.5115, 1.431873], [9.722521, 0.0, 2.637258], [3.247476, 1.5115, 2.33218], [1.195867, -0.0, 3.109086], [7.66232, 1.5115, 3.473092], [5.306621, 0.0, 4.32442], [-0.904751, 1.5115, 4.337325], [9.203223, 0.0, 5.223061], [2.731154, 1.5115, 5.197748], [7.681345, 0.0, 1.934842], [1.363545, 1.5115, 1.743726], [3.23418, -0.0, 3.856997], [9.501301, 1.5115, 4.084559], [10.856059, 0.0, 1.19825], [4.611293, 1.5115, 1.104788], [0.06611, 0.0, 4.620021], [6.284276, 1.5115, 4.685749]]}}], "superlattice": {"thicknesses_A": {"β-Al₀.₂₅Ga₁.₇₅O₃": 14.0, "β-Al₀.₇₅In₀.₅Ga₀.₇₅O₃": 14.5}, "atoms_held": [1, 4, 7, 10, 13, 16, 19, 21, 23, 25, 26, 28, 31, 34, 37, 39, 41, 44, 46, 48, 51, 53, 54, 56, 58, 60, 63, 66, 69, 72, 75, 78, 80, 82, 85, 88, 91, 93, 95, 98], "structure_before_relaxing_A": {"symbols": ["O", "O", "O", "O", "O", "O", "O", "O", "O", "O", "O", "O", "O", "O", "O", "O", "O", "O", "O", "O", "O", "O", "O", "O", "O", "O", "O", "O", "O", "O", "Al", "Al", "Al", "Ga", "Ga", "Ga", "Ga", "Ga", "Ga", "Ga", "Ga", "Ga", "Ga", "Ga", "Ga", "Ga", "Ga", "Ga", "Ga", "Ga", "O", "O", "O", "O", "O", "O", "O", "O", "O", "O", "O", "O", "O", "O", "O", "O", "O", "O", "O", "O", "O", "O", "O", "O", "O", "O", "O", "O", "O", "O", "In", "In", "Al", "Al", "In", "In", "In", "Al", "Al", "Al", "Al", "Al", "Ga", "Ga", "Ga", "Ga", "Ga", "Ga", "Ga", "Ga"], "cell": [[12.198, 0.0, 0.0], [0.0, 3.023, 0.0], [5.461065, 0.0, 28.533712]], "positions": [[1.8468, 0.0, 0.60522], [12.652146, 0.0, 6.221192], [11.259492, 0.0, 11.837164], [7.918745, 1.5115, 0.66678], [6.526091, 1.5115, 6.282752], [5.133437, 1.5115, 11.898724], [5.764301, 0.0, 1.457642], [4.371647, 0.0, 7.073614], [2.978993, 0.0, 12.689586], [11.782381, 1.5115, 1.432715], [10.389727, 1.5115, 7.048687], [8.997073, 1.5115, 12.664659], [9.418602, 0.0, 2.414952], [8.025948, 0.0, 8.030924], [6.633294, 0.0, 13.646896], [3.397301, 1.5115, 2.453494], [2.004647, 1.5115, 8.069466], [12.809993, 1.5115, 13.685438], [1.335237, 0.0, 3.164698], [12.140583, 0.0, 8.78067], [7.413583, 1.5115, 3.123184], [6.020929, 1.5115, 8.739156], [5.131485, 0.0, 4.188862], [3.738831, 0.0, 9.804834], [11.184827, 1.5115, 4.158635], [9.792173, 1.5115, 9.774607], [8.913346, 0.0, 4.986986], [7.520692, 0.0, 10.602958], [2.871451, 1.5115, 5.023259], [13.676797, 1.5115, 10.639231], [7.596848, 0.0, 1.773062], [6.204194, 0.0, 7.389034], [4.81154, 0.0, 13.005006], [1.50402, 1.5115, 1.763857], [12.309366, 1.5115, 7.379829], [10.916712, 1.5115, 12.995801], [3.229262, 0.0, 3.862202], [1.836608, 0.0, 9.478174], [9.281853, 1.5115, 3.82525], [7.889199, 1.5115, 9.441222], [10.782343, 0.0, 1.141464], [9.389689, 0.0, 6.757436], [7.997035, 0.0, 12.373408], [4.758623, 1.5115, 1.17413], [3.365969, 1.5115, 6.790102], [14.171315, 1.5115, 12.406074], [12.187527, 0.0, 4.452689], [10.794873, 0.0, 10.068661], [6.130927, 1.5115, 4.490641], [4.738273, 1.5115, 10.106613], [9.771364, 0.0, 17.579529], [8.469244, 0.0, 23.377042], [4.011257, 1.5115, 17.529366], [14.907137, 1.5115, 23.326879], [13.66437, 0.0, 18.387322], [12.36225, 0.0, 24.184835], [7.614494, 1.5115, 18.370559], [6.312374, 1.5115, 24.168072], [5.589826, 0.0, 19.575944], [16.485706, 0.0, 25.373457], [11.312781, 1.5115, 19.270866], [10.010661, 1.5115, 25.068379], [10.563292, 0.0, 14.250259], [9.261172, 0.0, 20.047772], [7.959052, 0.0, 25.845285], [4.831745, 1.5115, 14.614265], [15.727625, 1.5115, 20.411778], [14.425505, 1.5115, 26.209291], [14.674046, 0.0, 15.465593], [13.371926, 0.0, 21.263106], [12.069806, 0.0, 27.060619], [8.462674, 1.5115, 15.478498], [7.160554, 1.5115, 21.276011], [5.858434, 1.5115, 27.073524], [6.372648, 0.0, 16.364234], [5.070528, 0.0, 22.161747], [15.966408, 0.0, 27.95926], [12.098579, 1.5115, 16.338921], [10.796459, 1.5115, 22.136434], [9.494339, 1.5115, 27.933947], [15.74665, 0.0, 18.873528], [14.44453, 0.0, 24.671041], [9.42885, 1.5115, 18.682412], [8.12673, 1.5115, 24.479925], [12.601605, 0.0, 14.99817], [11.299485, 0.0, 20.795683], [9.997365, 0.0, 26.593196], [6.670726, 1.5115, 15.225732], [5.368606, 1.5115, 21.023245], [16.264486, 1.5115, 26.820758], [6.723364, 0.0, 18.136936], [5.421244, 0.0, 23.934449], [12.676598, 1.5115, 18.043474], [11.374478, 1.5115, 23.840987], [9.433535, 0.0, 15.761194], [8.131415, 0.0, 21.558707], [6.829295, 0.0, 27.35622], [3.453701, 1.5115, 15.826922], [14.349581, 1.5115, 21.624435], [13.047461, 1.5115, 27.421948]]}, "structure_after_relaxing_A": {"symbols": ["O", "O", "O", "O", "O", "O", "O", "O", "O", "O", "O", "O", "O", "O", "O", "O", "O", "O", "O", "O", "O", "O", "O", "O", "O", "O", "O", "O", "O", "O", "Al", "Al", "Al", "Ga", "Ga", "Ga", "Ga", "Ga", "Ga", "Ga", "Ga", "Ga", "Ga", "Ga", "Ga", "Ga", "Ga", "Ga", "Ga", "Ga", "O", "O", "O", "O", "O", "O", "O", "O", "O", "O", "O", "O", "O", "O", "O", "O", "O", "O", "O", "O", "O", "O", "O", "O", "O", "O", "O", "O", "O", "O", "In", "In", "Al", "Al", "In", "In", "In", "Al", "Al", "Al", "Al", "Al", "Ga", "Ga", "Ga", "Ga", "Ga", "Ga", "Ga", "Ga"], "cell": [[12.198, 0.0, 0.0], [0.0, 3.023, 0.0], [5.461065, 0.0, 28.533712]], "positions": [[1.818086, -0.0, 0.570206], [12.652146, 0.0, 6.221192], [11.229351, -0.0, 11.820708], [7.958639, 1.5115, 0.711806], [6.526091, 1.5115, 6.282752], [5.181737, 1.5115, 11.940196], [5.792159, 0.0, 1.43248], [4.371647, 0.0, 7.073614], [3.061305, 0.0, 12.775436], [11.768984, 1.5115, 1.448639], [10.389727, 1.5115, 7.048687], [8.954934, 1.5115, 12.61553], [9.436191, 0.0, 2.416253], [8.025948, 0.0, 8.030924], [6.696824, 0.0, 13.767596], [3.389953, 1.5115, 2.458076], [2.004647, 1.5115, 8.069466], [12.833658, 1.5115, 13.545517], [1.33209, -0.0, 3.155372], [12.140583, 0.0, 8.78067], [7.41969, 1.5115, 3.133475], [6.020929, 1.5115, 8.739156], [5.132758, -0.0, 4.170047], [3.738831, 0.0, 9.804834], [11.188028, 1.5115, 4.175111], [9.792173, 1.5115, 9.774607], [8.913346, 0.0, 4.986986], [7.497273, -0.0, 10.603367], [2.871451, 1.5115, 5.023259], [13.720663, 1.5115, 10.643565], [7.615102, 0.0, 1.816172], [6.204194, 0.0, 7.389034], [4.919109, 0.0, 13.086063], [1.492471, 1.5115, 1.731122], [12.309366, 1.5115, 7.379829], [10.841566, 1.5115, 12.957867], [3.213709, -0.0, 3.860682], [1.836608, 0.0, 9.478174], [9.302487, 1.5115, 3.827387], [7.889199, 1.5115, 9.441222], [10.787499, -0.0, 1.100038], [9.389689, 0.0, 6.757436], [7.956654, -0.0, 12.392549], [4.762193, 1.5115, 1.209067], [3.365969, 1.5115, 6.790102], [14.276984, 1.5115, 12.379935], [12.187527, 0.0, 4.452689], [10.784452, -0.0, 10.058716], [6.130927, 1.5115, 4.490641], [4.756084, 1.5115, 10.132321], [9.74438, -0.0, 17.569395], [8.469244, 0.0, 23.377042], [4.071838, 1.5115, 17.535146], [14.907137, 1.5115, 23.326879], [13.66437, 0.0, 18.387322], [12.356767, -0.0, 24.150111], [7.614494, 1.5115, 18.370559], [6.31775, 1.5115, 24.19023], [5.589826, 0.0, 19.575944], [16.475457, -0.0, 25.34812], [11.312781, 1.5115, 19.270866], [10.022484, 1.5115, 25.094906], [10.635597, 0.0, 14.34185], [9.261172, 0.0, 20.047772], [7.981954, 0.0, 25.861213], [4.794934, 1.5115, 14.450534], [15.727625, 1.5115, 20.411778], [14.404379, 1.5115, 26.187315], [14.728251, 0.0, 15.580542], [13.371926, 0.0, 21.263106], [12.126256, 0.0, 27.023242], [8.40657, 1.5115, 15.416931], [7.160554, 1.5115, 21.276011], [5.824924, 1.5115, 27.086096], [6.319271, -0.0, 16.34482], [5.070528, 0.0, 22.161747], [15.884334, -0.0, 27.836427], [12.097019, 1.5115, 16.363254], [10.796459, 1.5115, 22.136434], [9.620536, 1.5115, 28.021829], [15.74665, 0.0, 18.873528], [14.403395, -0.0, 24.660676], [9.42885, 1.5115, 18.682412], [8.151845, 1.5115, 24.486109], [12.69158, 0.0, 15.063101], [11.299485, 0.0, 20.795683], [10.029325, 0.0, 26.653798], [6.583961, 1.5115, 15.193746], [5.368606, 1.5115, 21.023245], [16.24418, 1.5115, 26.718962], [6.706346, -0.0, 18.130116], [5.421244, 0.0, 23.934449], [12.685817, 1.5115, 18.053901], [11.374478, 1.5115, 23.840987], [9.393631, -0.0, 15.760571], [8.131415, 0.0, 21.558707], [6.816493, -0.0, 27.318103], [3.539928, 1.5115, 15.804311], [14.349581, 1.5115, 21.624435], [13.066243, 1.5115, 27.474357]]}}, "run_times": ["r²SCAN relaxation of a strained layer in the DFT code, 2 runs (20 atoms): 27 to 31 s each on 16 vCPUs (AMD EPYC).", "r²SCAN bands and permittivity of a strained layer in the DFT code, 2 runs (20 atoms): 87 to 92 s each on 16 vCPUs (AMD EPYC).", "r²SCAN, HSE06, dielectric-dependent hybrid and spin–orbit levels of a strained layer in the DFT code, 2 runs (20 atoms): 66 to 97 s each on 16 vCPUs (AMD EPYC).", "r²SCAN relaxation of the superlattice (100 atoms): 83 s on 16 vCPUs (AMD EPYC)."]}